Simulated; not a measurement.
{"formula": "BaBe2N2", "space_group": "I4/mcm", "property": "lattice thermal conductivity", "of": {"temperature_K": 300}, "method": {"name": "the phonons' Boltzmann equation with three-phonon, four-phonon and isotope scattering, and wave-like tunnelling between branches, on forces from r²SCAN", "program": "The DFT code, phono3py 4.13 and FourPhonon 1.3, with our own scripts for the force constants", "known_error": "In our test of r²SCAN near 300 K on 44 crystals that are bonded in three dimensions, it lay typically 13% above single crystals' measured values and 50% above polycrystals', and one in ten was off by a factor of 2."}, "notes": ["The crystal is taken as perfectly ordered, and any mixing of its elements on one kind of site, as in a solid solution, would usually lower the conductivity, and greatly if their masses differ widely.", "The conductivity is a mean over directions, for the perfect lattice as it is at 0 K, whether or not that survives to this temperature.", "The force constants were fitted to the forces in 82 randomly displaced supercells, with Born charges found by perturbation theory with r²SCAN.", "The strongest bonds set the cubic forces' share, which says little of a loosely held atom.", "The carriers' medians are weighted by the heat that each mode carries, and that of the free path needn't be the product of the other two. These medians follow whichever modes still carry the heat, so more scattering can raise them.", "The carriers' speed along a direction is only its part that way, and the figures that name no direction are of the mean.", "Branches are counted from the lowest at each wavevector.", "The phonons' mesh has 810 wavevectors, and a listed mode's share of the heat is that of all its equivalent wavevectors together. The modes nearest Γ also stand for the longer waves that the mesh misses, so their shares, and those of the lowest frequencies, depend on the mesh.", "Tunnelling between branches is in the conductivity, and is left out of the shares of the heat and of the medians.", "The grains' walls are taken to scatter every phonon. The values by axis within one grain have the bulk crystal's tunnelling.", "Wavevectors q are in the reciprocal axes of the conventional cell.", "The remaining notes are on the crystal's structure and ground state.", "The gap in r²SCAN is typically 20 to 30% too narrow, by our tests."], "structure": {"cell": {"a": 5.645, "c": 8.434}, "sites": [["Ba", "4a", 0, 0, 0.25], ["Be", "8h", 0.1283, 0.6283, 0], ["N", "8h", 0.3337, 0.8337, 0]], "relaxed_in": "r²SCAN", "starting_structure": "a calculated one from the Materials Project"}, "values": {"conductivity_W_per_m_K": 13, "conductivity_by_axis_W_per_m_K": {"a": 17, "b": 17, "c": 5.4}, "isotopically_pure_conductivity_W_per_m_K": 13, "conductivity_in_100_nm_grains_W_per_m_K": 10, "conductivity_by_axis_within_one_100_nm_grain_W_per_m_K": {"a": 13, "b": 13, "c": 3.8}, "frequency_below_which_heat_is_carried_in_100_nm_grains_cm-1": {"50%": 312, "90%": 542}, "percent_of_heat_by_the_lowest_three_branches_in_100_nm_grains": 21, "lattice_thermal_diffusivity_mm2_per_s": 6.7, "isochoric_heat_capacity_MJ_per_m3_K": 1.97, "heat_carriers": {"median_free_path_nm": 17, "median_speed_km_per_s": 5.0, "median_lifetime_ps": 3.2, "percent_of_heat_capacity_that_carries_half_the_heat": 5.5}, "heat_carriers_along_the_best_direction": {"median_speed_km_per_s": 4.2, "median_lifetime_ps": 3.0, "percent_of_heat_capacity_that_carries_half_the_heat": 3.1}, "heat_carriers_along_the_worst_direction": {"median_speed_km_per_s": 2.5, "median_lifetime_ps": 9.5, "percent_of_heat_capacity_that_carries_half_the_heat": 0.8}, "frequency_below_which_heat_is_carried_cm-1": {"50%": 269, "90%": 540}, "percent_of_heat_by_frequency_cm-1": {"0 to 100": 32, "100 to 200": 7, "200 to 300": 14, "300 to 400": 9, "400 to 500": 11, "500 to 600": 24, "over 600": 3}, "percent_of_heat_by_branch": {"1": 8, "2": 12, "3": 10, "4": 1, "5": 1, "6": 3, "7 to 30": 64}, "modes_that_carry_the_most_heat": [{"branch": 3, "at": "q = (1/9, 0, 0)", "equivalent_wavevectors": 4, "frequency_cm-1": 45, "speed_km_per_s": 6.3, "lifetime_ps": 56, "percent_of_heat": 4.4}, {"branch": 3, "at": "q = (1/9, 0, 1/5)", "equivalent_wavevectors": 8, "frequency_cm-1": 56, "speed_km_per_s": 5.0, "lifetime_ps": 18, "percent_of_heat": 1.8}, {"branch": 2, "at": "q = (1/9, 0, 0)", "equivalent_wavevectors": 4, "frequency_cm-1": 36, "speed_km_per_s": 5.0, "lifetime_ps": 30, "percent_of_heat": 1.5}, {"branch": 2, "at": "q = (1/9, 1/9, 0)", "equivalent_wavevectors": 4, "frequency_cm-1": 31, "speed_km_per_s": 3.2, "lifetime_ps": 74, "percent_of_heat": 1.4}, {"branch": 3, "at": "q = (0, 0, 1/5)", "equivalent_wavevectors": 2, "frequency_cm-1": 44, "speed_km_per_s": 5.5, "lifetime_ps": 34, "percent_of_heat": 1.3}, {"branch": 2, "at": "q = (1/9, 0, 1/5)", "equivalent_wavevectors": 8, "frequency_cm-1": 42, "speed_km_per_s": 4.2, "lifetime_ps": 18, "percent_of_heat": 1.3}, {"branch": 1, "at": "q = (1/9, 0, 1/5)", "equivalent_wavevectors": 8, "frequency_cm-1": 40, "speed_km_per_s": 3.4, "lifetime_ps": 27, "percent_of_heat": 1.3}, {"branch": 2, "at": "q = (2/9, 1/9, 0)", "equivalent_wavevectors": 8, "frequency_cm-1": 54, "speed_km_per_s": 3.8, "lifetime_ps": 29, "percent_of_heat": 1.2}], "heat_capacity_weighted_anharmonic_linewidth_percent_of_frequency": 1.6, "cubic_forces_at_classical_thermal_displacements_percent_of_harmonic": 14, "four_phonon_percent_of_heat_carrying_phonons_scattering": 9, "tunnelling_percent_of_conductivity": 2}, "ground_state": {"method": "r²SCAN", "program": "dft", "energy_above_hull_meV_per_atom": 0, "magnetic_order": "none"}, "notes_on_the_results": {"notes": ["The conductivity would be 11% higher without four-phonon scattering, and 2% lower in the relaxation-time approximation.", "Our own correction for the longest sound waves, which phono3py's mesh samples poorly, gives 6% of the conductivity.", "By the fitted force constants, the lowest optical mode at Γ is 89 cm⁻¹, moving the atoms mostly perpendicular to c, with 83% of its kinetic energy on Ba and 13% on N; and the lowest mode of the waves that double the cell, at q = (1/2, 1/2, 0), is 75 cm⁻¹, moving the atoms mostly perpendicular to c, with 99% of its kinetic energy on Ba.", "A separate calculation of its harmonic spectrum, by frozen waves, found no imaginary mode at its own wavevectors."]}, "run_times": {"this_property": ["Drawing of randomly displaced supercells: 1 s on 4 vCPUs (AMD EPYC).", "r²SCAN single point, 42 runs: from 7 s to 16 s (both of those: 50 atoms, 9 k-points) on 16 vCPUs (AMD EPYC), summing to 6.8 min.", "r²SCAN single point, 44 runs: from 9 s (30 atoms, 12 k-points) to 23 s (50 atoms, 2×2×2 k-mesh) on 4 vCPUs (AMD EPYC), summing to 12 min.", "r²SCAN DFPT permittivity and Born charges with their ground state (10 atoms, 5×5×5 k-mesh, further k-points of its own for the field's response): 9 s on 16 vCPUs (AMD EPYC).", "phono3py and FourPhonon, phonon Boltzmann transport with three-phonon scattering and randomly sampled four-phonon processes, after a fit of force constants to given forces (10 atoms, 810 three-phonon q-points): 1.9 min on 16 vCPUs (AMD EPYC).", "Together these used 3.1 vCPU-hours."]}}